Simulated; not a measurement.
{"formula": "Li4Ca2MgSi2N6", "space_group": "C2/m", "property": "point defect", "of": {"defect": "O on N's site", "site": ["N", "8j", 0.1776, 0.1442, 0.2521]}, "method": {"name": "DD-RSH-CAM supercell at one k-point, with the atoms held where r²SCAN left them after a search in PBEsol, and corrected for its size", "program": "VASP 6.6.1, with our DFT code for the band gap and the permittivities, and pydefect 0.10.1 for the correction", "known_error": "Seventeen donors' levels were 0.19 eV from measured ones on average, but the six deeper than 0.1 eV were 0.4 off and the worst 1.7."}, "notes": ["Charges from +1 to −1 were calculated, in a supercell of 90 atoms whose images lie 9.8 Å apart. There, at one mean-value k-point, away from Γ, VASP relaxed twelve defect structures with PBEsol, and then, with r²SCAN, the best at each charge that the defect held. A relaxation stops, often at its first step in the second functional, once it is predicted to gain under 4 meV more in the first or 8 meV in the second, and that gain is counted. One that runs out of steps may have up to 50 meV left. The size correction (after Kumagai and Oba) uses a static permittivity of 10 to 31 by axis. Of two sites it is on the one that is lowest at a charge of +1, by 0.37 eV in PBEsol. Its other charges were started only there, and on another site its levels may differ.", "Only the nearest neighbours are listed, so longer bonds may be left out.", "The remaining notes are on the crystal's structure and ground state.", "The gap in r²SCAN is typically 20 to 30% too narrow, by our tests."], "caution": "Some of these results are doubtful; see the notes after them.", "structure": {"cell": {"a": 5.876, "b": 9.774, "c": 5.597, "beta": 94.88}, "sites": [["Li", "8j", 0.1611, 0.1711, 0.6244], ["Ca", "4g", 0, 0.3221, 0], ["Mg", "2a", 0, 0, 0], ["Si", "4i", 0.3213, 0, 0.3674], ["N", "4i", 0.378, 0, 0.6873], ["N", "8j", 0.1776, 0.1442, 0.2521]], "relaxed_in": "r²SCAN", "starting_structure": "a calculated one from the Materials Project"}, "values": {"host_band_gap_eV": 5.54, "stable_charges": null, "transition_levels": [{"charges": "+1/-1", "above_valence_band_eV": null, "below_conduction_band_eV": null}]}, "ground_state": {"method": "r²SCAN", "program": "our DFT code", "energy_above_hull_meV_per_atom": 0, "magnetic_order": "none"}, "notes_on_the_results": {"notes": ["VASP then ran DD-RSH-CAM on two of the defect's structures and on the perfect cell, with the atoms held. Those are the states that were stable in r²SCAN or might become so, and the hybrid hasn't tested any other charge. The valence-band top is the perfect cell's highest level, moved by r²SCAN's step from its k-point to the true top, and the gap of 5.5 eV is DD-RSH-CAM's by our DFT code. DD-RSH-CAM's share of exact exchange falls from 100% at short range to 22% at long range, which is the inverse of the crystal's electronic permittivity, and is half way between at 0.4 Å.", "As the Fermi level rises through the gap, the defect's charge seems to go from +1 to −1. (+1/−1) isn't settled: at a charge of 0, the search for a trapped electron found only one that has at most a quarter of its orbital on any one atom, and whose depth this method can't give. Such a carrier can still be a small polaron that one atom shares with its neighbours. By r²SCAN or r²SCAN+rVV10, with the self-interaction taken out, most that we examined had over two thirds of their orbital on seven atoms. Whatever that state's energy, the charges +1 and −1 cross 4.82 eV above the valence-band top and 0.72 eV below the conduction-band bottom, so the donor level is at least that deep. The charge of −1 may not be stable at all, since the state at a charge of 0 may lie lower.", "Counting from the valence-band top, the study from r²SCAN's energies, in HSE06's gap of 4.6 eV, has (+1/−1) unsettled at 4.25 eV.", "At a charge of +1, it has 1 Si at 1.74 Å, 3 Li at 2.12 to 2.28 Å, 1 Mg at 2.30 Å and 2 Ca at 2.54 Å, where N had 1 Si at 1.74 Å, 3 Li at 2.11 to 2.18 Å, 1 Mg at 2.19 Å and 2 Ca at 2.42 to 2.48 Å. At a charge of −1, it has 1 Si at 1.78 Å, 1 Mg at 1.96 Å and 2 Ca at 2.17 to 2.20 Å, where N had 1 Si at 1.74 Å, 3 Li at 2.11 to 2.18 Å, 1 Mg at 2.19 Å and 2 Ca at 2.42 to 2.48 Å (of which 3 Li are now 2.38 to 3.15 Å away), and lies 0.8 Å off the site."]}, "run_times": {"this_property": ["Our DFT code, r²SCAN DFPT permittivity and Born charges with their ground state (15 atoms, 60 k-points, further k-points of its own for the field's response): 10 s on 16 vCPUs (AMD EPYC).", "Our DFT code, RPA@r²SCAN dielectric matrix at one q-point with its ground state (15 atoms, 3 k-points, 668 empty bands, 150 eV screening cutoff): 7 s on 16 vCPUs (AMD EPYC).", "Our DFT code, DD-RSH-CAM single point (15 atoms, 36 k-points): 26 s on 16 vCPUs (AMD EPYC).", "Our DFT code, DD-RSH-CAM's screened stand-in single point with band energies (15 atoms, 36 k-points, bands at 5 k-points): 42 s on 16 vCPUs (AMD EPYC).", "Our DFT code, r²SCAN single point (15 atoms, 60 k-points): 8 s on 4 vCPUs (AMD EPYC).", "Our DFT code, HSE06 single point with band energies (15 atoms, 36 k-points, bands at 5 k-points): 34 s on 16 vCPUs (AMD EPYC).", "Our DFT code, r²SCAN single point with band energies (15 atoms, 126 k-points, bands at 4 k-points): 12 s on 4 vCPUs (AMD EPYC).", "Our DFT code, r²SCAN DFPT Γ-point phonons, permittivity and Born charges with their ground state (15 atoms, 60 k-points, further k-points of its own for the field's response): 26 s on 16 vCPUs (AMD EPYC).", "Our DFT code, r²SCAN DFPT Γ-point phonons with their ground state (15 atoms, 240 k-points): 39 s on 16 vCPUs (AMD EPYC).", "pydefect, finite-size charge corrections, 17 runs: 2 to 3 s each on 4 vCPUs, summing to 39 s.", "Its runs, timed or not, include those on the perfect crystal, and the semilocal search for the defect's structures."]}}